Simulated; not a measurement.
{"formula": "Li3Pu2ZrS6", "space_group": "C2/m", "property": "relaxed structure and formation energy", "method": {"name": "r²SCAN", "program": "dft", "known_error": "On compounds of Pa to Cm in our tests, with or without rVV10, it missed over 50 measured formation enthalpies by 0.07 to 0.08 eV per atom and 147 volumes by 2.2% on average."}, "notes": ["A learned potential took the relaxation's first steps, and DFT finished it. No distortion of lower symmetry was looked for, except any that an order of spins or orbitals brings, so the crystal may be unstable against one.", "The values with spin–orbit coupling rest on a further run, with no atom moved and the spins started along c. All the others leave it out. With Pa to Cm we haven't tested the coupling's effect on the formation energy against measurement, and it can differ much between functionals and between programs.", "The hull is built from a list of measured and predicted phases of these elements, in the same method. Most of those were relaxed by a learned potential and then loosely by DFT, which in a few left the potential's cell as it was.", "In our tests the cohesive energies of 22 transition metals missed by 0.4 eV per atom on average, and a compound carries its elements' errors in proportion.", "In our tests the cohesive energies of Th to Cm missed by up to 1 eV per atom.", "The density takes Pu's mass number as 244.", "The states at the Fermi level are averaged over about 0.1 eV.", "A label such as Li1 counts that element's sites, in the structure's order.", "Our list of phases has no other structure of this formula, so none was compared.", "A partly filled 5f shell has several states in r²SCAN, and a calculation can end in one that is up to 0.1 eV per atom above the lowest, with another gap and another ranking of the magnetic orders. In our tests, r²SCAN's volumes for metals with moments on plutonium ran from 6% too small to 10% too large.", "The moments on plutonium are the spins alone, without the orbital moment, which opposes the spin and is usually as large or larger. The real moments on plutonium, and their order, may be quite different, and in many such metals they vanish. With five 5f electrons plutonium's real moment is about 1 μB at most, and with six it is zero, so a larger spin here doesn't mean a larger real moment.", "Plutonium has no stable isotope, so this crystal is radioactive.", "DFT can miss strong correlation in the 5f bands of plutonium, so the real states at the Fermi level may be quite different.", "r²SCAN can give a metal moments that are too large, or that the real one lacks, and can choose the wrong order."], "caution": "Some of these results are doubtful; see the notes after them.", "values": {"formation_energy_eV_per_atom": -1.848, "energy_above_hull_meV_per_atom": 37, "cohesive_energy_eV_per_atom": 4.73, "band_gap_eV": 0.0, "states_at_fermi_level_per_eV_per_atom": 0.4, "unenhanced_sommerfeld_coefficient_mJ_per_K2_per_mol_of_atoms": 0.95, "density_g_per_cm3": 5.37, "volume_Å3_per_atom": 20.4, "magnetic_order": "ferromagnetic", "kind_of_order_is_decided_in_this_method": false, "net_moment_μB_per_formula_unit": 11.0, "formation_energy_with_spin_orbit_eV_per_atom": -1.832, "band_gap_with_spin_orbit_eV": 0.0, "states_at_fermi_level_with_spin_orbit_per_eV_per_atom": 0.36, "dimensions_of_bonding": 3, "is_polar": false, "nearest_neighbours_Å": {"Li–S": 2.57, "Zr–S": 2.6, "Pu–S": 2.78}, "neighbours": {"Li1": "6 S (4 at 2.68 and 2 at 2.86 Å) [LiS₆ octahedron, angles 86 to 94°]", "Li2": "6 S (2 at 2.57, 2 at 2.67 and 2 at 2.97 Å) [LiS₆ octahedron, uneven bonds, angles 83 to 93°]", "Pu": "6 S (2 at 2.78 and 4 at 2.80 Å) [PuS₆ octahedron, angles 83 to 93°]", "Zr": "6 S (2 at 2.60 and 4 at 2.63 Å) [ZrS₆ octahedron]", "S1": "3 Li (2 at 2.57 and 1 at 2.86 Å), 1 Zr at 2.60 Å and 2 Pu at 2.80 Å", "S2": "1 Zr at 2.63 Å, 3 Li (1 at 2.67, 1 at 2.68 and 1 at 2.97 Å) and 2 Pu at 2.78 and 2.80 Å"}, "shortest_distances_of_other_pairs_Å": {"Li–Li": 3.56, "Li–Zr": 3.72, "Li–Pu": 3.81, "Pu–Zr": 3.86, "Pu–Pu": 3.9}, "lowest_mixture_of_other_formulas": [{"formula": "Pu3S4", "space_group": "I-43d", "share_of_atoms": 0.389, "formation_energy_eV_per_atom": -2.21, "structure_is_by_analogy": true}, {"formula": "Li2ZrS3", "space_group": "C2/m", "share_of_atoms": 0.333, "formation_energy_eV_per_atom": -1.732, "structure_is_by_analogy": true}, {"formula": "Li2S", "space_group": "Fm-3m", "share_of_atoms": 0.167, "formation_energy_eV_per_atom": -1.511, "structure_is_from": "the Materials Project"}, {"formula": "LiZrS2", "space_group": "P6_3/mmc", "share_of_atoms": 0.111, "formation_energy_eV_per_atom": -1.772, "structure_is_from": "Alexandria"}], "energy_above_that_mixture_meV_per_atom": 37}, "structure": {"cell": {"a": 6.828, "b": 11.667, "c": 6.529, "beta": 109.69}, "sites": [["Li", "2a", 0, 0, 0], ["Li", "4g", 0, 0.3476, 0], ["Pu", "4h", 0, 0.169, 0.5], ["Zr", "2d", 0, 0.5, 0.5], ["S", "4i", 0.2694, 0, 0.7463], ["S", "8j", 0.2401, 0.3437, 0.7514]], "relaxed_in": "r²SCAN", "before_relaxation": {"source": "a calculated one from the Alexandria database", "space_group": "C2/m", "cell": {"a": 6.694, "b": 11.612, "c": 6.525, "beta": 109.86}, "sites": [["Li", "2a", 0, 0, 0], ["Li", "4g", 0, 0.3405, 0], ["Pu", "4h", 0, 0.1674, 0.5], ["Zr", "2d", 0, 0.5, 0.5], ["S", "4i", 0.2631, 0, 0.7482], ["S", "8j", 0.2425, 0.3411, 0.7518]]}}, "notes_on_the_results": {"notes": ["Through its 6 S, each Li shares edges with 6 Li, 4 Pu and 2 Zr, and corners with 4 Pu and 2 Zr. Through its 6 S, Pu shares edges with 6 Li, 3 Pu and 3 Zr, and corners with 6 Li. Through its 6 S, Zr shares edges with 6 Li and 6 Pu, and corners with 6 Li.", "The formation energy is relative to bcc Li, distorted δ-Pu (not its usual form, antiferromagnetic in r²SCAN, unlike the real metal), ω-Zr (lower in r²SCAN than its usual form) and orthorhombic S₈.", "The magnetic order is undecided, since the lowest states are too close to rank with confidence."]}, "run_times": {"relaxation_and_ground_state": ["The learned potential PET-OMat, first guess at the structure, which DFT may not use (12 atoms): 12 s on 4 vCPUs (AMD EPYC).", "r²SCAN single point (12 atoms, 36 k-points, spin-polarised): 1.9 min on 4 vCPUs (Intel Xeon).", "r²SCAN single point, 19 runs (spin-polarised): from 14 s (12 atoms, 192 k-points, light settings) to 8.0 min (48 atoms, 128 k-points) on 16 vCPUs, summing to 34 min.", "r²SCAN relaxation, 3 runs (spin-polarised): from 97 s (12 atoms, 192 k-points, 8 steps) to 4.3 min (24 atoms, 90 k-points, 8 steps) on 16 vCPUs, summing to 9.1 min.", "r²SCAN single point with band energies, 3 runs (12 atoms, 8×8×8 k-mesh, spin-polarised): from 1.9 min (bands at 50 k-points) to 2.1 min (bands at 15 k-points) on 16 vCPUs (Intel Xeon), summing to 6.1 min.", "r²SCAN single point with density of states (12 atoms, 100 k-points, 800-point k-mesh for the density of states, spin-polarised): 22 s on 16 vCPUs (AMD EPYC).", "r²SCAN+SOC single point with density of states (12 atoms, 100 k-points, 800-point k-mesh for the density of states): 5.6 min on 16 vCPUs (Intel Xeon).", "Together these used 15 vCPU-hours."]}}